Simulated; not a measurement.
{"material": "amorphous Mg₀.₇Hf₀.₃O₁.₃ on monolayer MoS₂", "family": "amorphous insulators on monolayer channels", "design": {"channel": "MoS2", "host": "Mg", "guest": "Hf", "share": 0.3, "nitrogen": 0}, "what": "one cell of amorphous Mg₀.₇Hf₀.₃O₁.₃", "formula": "Hf15Mg35O65", "method": "Quenched from the melt with the learned potential PET-MAD, which also gave the vibrations, and relaxed with its cell in r²SCAN (our DFT code). The gap with vibrations is from one snapshot, so its difference from the gap at rest is noisy. A gap is at Γ. It passes over one filled level for every 20 anions, and up to as many empty ones that are spread over fewer than ten atoms. The optical permittivity is from r²SCAN in VASP.", "check_against_measurements": {"summary": "This method failed its check, against 20 barriers for holes by photoemission on MoS₂ and WS₂ of one or more layers. A change of insulator was 1.31 eV off (root mean square), where 0.5 was allowed and predicting no change gives 1.28. The values were 1.0 eV off, and the worst, one each of TiO₂ and ZnO, 2.5 eV. Three changes of channel on silica were 0.95 eV off, against 0.57. Six conduction edges by internal photoemission were from 0.4 eV too low to 1.4 eV too high. These figures are from before hydrogen was tethered to the anions in the melt. The channel's gap, which the barrier for electrons subtracts, is unchecked, as are the density, the permittivity and the bonds.", "properties": {}}, "caveats": ["By our own rule, a cell is partly crystallised if its cations' strongest Bragg peak is over half a perfect crystal's. Glassy ones have 0.15 to 0.4 of it, and some lie between.", "The hybrid's gaps of these glasses can miss those of real films by about 2 eV either way. Silica's is 9.9 eV against a measured 8.9 (Afanas'ev and Stesmans, 2000)."], "quench_ps": 14.4, "partly_crystallised": false, "density_g_cm3": 5.361, "optical_permittivity_zz": 3.274, "gap_ev": {"r2scan": 3.887, "hse06": 4.86, "dielectric_dependent_pbe0": 6.107, "dielectric_dependent_pbe0_with_vibrations": 5.924}, "cations": {"Hf": {"anions_around": 6.067, "median_bond_angstrom": 2.093}, "Mg": {"anions_around": 4.571, "median_bond_angstrom": 2.036}}, "largest_force_left_ev_angstrom": 0.035, "structure_from_learned_potential": {"lattice_angstrom": [[11.241, 0.0, 0.0], [0.0, 11.241, 0.0], [0.0, 0.0, 11.241]], "sites_fractional": [["O", 0.9182, 0.8557, 0.0762], ["Hf", 0.5653, 0.1298, 0.6322], ["O", 0.3095, 0.4211, 0.0378], ["O", 0.0285, 0.367, 0.0727], ["Mg", 0.933, 0.6748, 0.6039], ["O", 0.675, 0.697, 0.18], ["Mg", 0.1029, 0.2168, 0.1406], ["Mg", 0.9016, 0.9566, 0.6469], ["Mg", 0.7143, 0.5926, 0.0513], ["Mg", 0.147, 0.4787, 0.0149], ["O", 0.833, 0.6828, 0.9365], ["Mg", 0.5191, 0.0606, 0.9763], ["O", 0.7865, 0.4335, 0.0556], ["Mg", 0.129, 0.4721, 0.7015], ["O", 0.9518, 0.8307, 0.3321], ["Mg", 0.3537, 0.29, 0.9184], ["Hf", 0.2193, 0.6965, 0.8946], ["Mg", 0.9083, 0.3863, 0.9448], ["O", 0.2002, 0.1821, 0.521], ["Mg", 0.3413, 0.8361, 0.3685], ["O", 0.7336, 0.1951, 0.7008], ["O", 0.013, 0.8235, 0.6463], ["Mg", 0.2878, 0.6977, 0.1671], ["O", 0.1377, 0.3989, 0.5314], ["O", 0.9133, 0.6236, 0.2024], ["Mg", 0.6571, 0.8518, 0.6596], ["O", 0.3391, 0.7039, 0.4932], ["O", 0.1376, 0.8599, 0.9246], ["Mg", 0.7326, 0.6099, 0.8053], ["O", 0.1173, 0.5555, 0.8544], ["O", 0.9658, 0.2946, 0.8122], ["Mg", 0.5873, 0.8605, 0.1679], ["O", 0.0883, 0.6322, 0.4918], ["O", 0.2967, 0.5138, 0.619], ["O", 0.5429, 0.5059, 0.1262], ["O", 0.5971, 0.6241, 0.9185], ["O", 0.7243, 0.9053, 0.2955], ["Hf", 0.7997, 0.7286, 0.3076], ["Mg", 0.0548, 0.6639, 0.3099], ["O", 0.3505, 0.5617, 0.2731], ["Mg", 0.3295, 0.3968, 0.2154], ["Mg", 0.3652, 0.0969, 0.2026], ["Mg", 0.9834, 0.0104, 0.0565], ["O", 0.7815, 0.9264, 0.773], ["Hf", 0.5989, 0.042, 0.3637], ["Hf", 0.8825, 0.0001, 0.3266], ["Mg", 0.1957, 0.293, 0.3915], ["O", 0.5501, 0.5634, 0.6467], ["O", 0.9128, 0.0351, 0.4899], ["O", 0.9271, 0.2811, 0.5335], ["O", 0.1428, 0.6475, 0.0627], ["Hf", 0.529, 0.6139, 0.2734], ["O", 0.5752, 0.491, 0.3946], ["O", 0.7394, 0.4295, 0.8117], ["Mg", 0.404, 0.9583, 0.7571], ["Hf", 0.2556, 0.9943, 0.985], ["O", 0.7616, 0.134, 0.2891], ["O", 0.1944, 0.7567, 0.2919], ["O", 0.6393, 0.983, 0.5341], ["O", 0.4135, 0.0473, 0.6134], ["Hf", 0.4476, 0.5337, 0.975], ["Hf", 0.2516, 0.5421, 0.4424], ["O", 0.6316, 0.8758, 0.9984], ["Hf", 0.3969, 0.6649, 0.6632], ["Mg", 0.16, 0.7858, 0.5461], ["O", 0.2374, 0.0453, 0.8034], ["O", 0.4204, 0.0218, 0.3603], ["O", 0.111, 0.4793, 0.3235], ["O", 0.558, 0.059, 0.7971], ["Mg", 0.0356, 0.143, 0.5472], ["O", 0.0237, 0.0679, 0.7081], ["Mg", 0.5098, 0.3505, 0.4656], ["O", 0.2476, 0.239, 0.2341], ["Mg", 0.9759, 0.6979, 0.0527], ["Hf", 0.9801, 0.4548, 0.4621], ["O", 0.3448, 0.378, 0.4158], ["Mg", 0.7268, 0.1018, 0.848], ["Mg", 0.9105, 0.4455, 0.1836], ["O", 0.6434, 0.7055, 0.406], ["O", 0.2025, 0.9245, 0.45], ["Mg", 0.1249, 0.9117, 0.7522], ["O", 0.4995, 0.3838, 0.8859], ["Hf", 0.6822, 0.5749, 0.523], ["Hf", 0.109, 0.1778, 0.8172], ["O", 0.4777, 0.2945, 0.6315], ["Hf", 0.8402, 0.3387, 0.683], ["O", 0.3679, 0.6974, 0.0141], ["Mg", 0.1315, 0.9187, 0.2863], ["O", 0.721, 0.4008, 0.5566], ["O", 0.4522, 0.7771, 0.2453], ["O", 0.5036, 0.8036, 0.7295], ["O", 0.1012, 0.1213, 0.9883], ["Mg", 0.6546, 0.3569, 0.9677], ["O", 0.5578, 0.0419, 0.1729], ["O", 0.7551, 0.6948, 0.6517], ["Mg", 0.2972, 0.3183, 0.61], ["O", 0.4041, 0.9204, 0.9312], ["O", 0.8552, 0.61, 0.4438], ["O", 0.602, 0.2023, 0.4443], ["O", 0.3641, 0.1437, 0.0158], ["Mg", 0.7155, 0.1163, 0.1179], ["O", 0.2274, 0.3067, 0.7818], ["O", 0.8279, 0.0458, 0.9878], ["Hf", 0.7959, 0.865, 0.9443], ["O", 0.879, 0.3799, 0.334], ["O", 0.3605, 0.5969, 0.8244], ["Mg", 0.569, 0.4079, 0.7271], ["O", 0.946, 0.4973, 0.6467], ["O", 0.2443, 0.972, 0.1597], ["O", 0.2485, 0.7793, 0.7197], ["Mg", 0.5072, 0.7813, 0.9112], ["O", 0.6454, 0.1905, 0.9833], ["Mg", 0.7743, 0.2706, 0.4164], ["Mg", 0.3033, 0.053, 0.49], ["O", 0.0146, 0.065, 0.2237]]}, "structure_after_r2scan": {"lattice_angstrom": [[11.161, -0.007, 0.031], [-0.007, 11.261, 0.16], [0.031, 0.16, 11.259]], "sites_fractional": [["O", 0.9112, 0.8528, 0.0847], ["Hf", 0.5657, 0.1318, 0.6307], ["O", 0.3168, 0.4188, 0.0486], ["O", 0.0342, 0.3618, 0.0801], ["Mg", 0.9319, 0.6754, 0.5978], ["O", 0.6788, 0.7029, 0.1726], ["Mg", 0.1067, 0.2102, 0.1426], ["Mg", 0.8974, 0.9545, 0.6475], ["Mg", 0.7155, 0.5939, 0.0481], ["Mg", 0.1549, 0.4768, 0.0447], ["O", 0.8353, 0.6877, 0.9315], ["Mg", 0.5177, 0.0633, 0.9764], ["O", 0.8013, 0.4418, 0.0355], ["Mg", 0.1275, 0.4636, 0.7099], ["O", 0.9544, 0.8324, 0.3321], ["Mg", 0.3524, 0.2928, 0.9232], ["Hf", 0.2128, 0.6854, 0.898], ["Mg", 0.9457, 0.4169, 0.9333], ["O", 0.1977, 0.1811, 0.5241], ["Mg", 0.3435, 0.8377, 0.3686], ["O", 0.7351, 0.1941, 0.6981], ["O", 0.0107, 0.8226, 0.6446], ["Mg", 0.2932, 0.7038, 0.1681], ["O", 0.138, 0.3996, 0.5342], ["O", 0.9146, 0.6205, 0.1999], ["Mg", 0.6525, 0.8507, 0.6598], ["O", 0.3391, 0.7056, 0.4971], ["O", 0.1334, 0.8516, 0.9278], ["Mg", 0.7332, 0.6139, 0.8008], ["O", 0.1005, 0.5378, 0.8741], ["O", 0.9685, 0.299, 0.811], ["Mg", 0.5891, 0.8657, 0.1685], ["O", 0.0878, 0.6317, 0.489], ["O", 0.2965, 0.5111, 0.6209], ["O", 0.5522, 0.51, 0.1258], ["O", 0.5969, 0.6286, 0.9143], ["O", 0.7243, 0.9081, 0.2948], ["Hf", 0.804, 0.7308, 0.2998], ["Mg", 0.0585, 0.6586, 0.3031], ["O", 0.3543, 0.5626, 0.2728], ["Mg", 0.3375, 0.3941, 0.2264], ["Mg", 0.364, 0.0934, 0.201], ["Mg", 0.9809, 0.0072, 0.0603], ["O", 0.7764, 0.9242, 0.7742], ["Hf", 0.599, 0.0432, 0.3643], ["Hf", 0.8819, 0.0017, 0.3282], ["Mg", 0.1922, 0.2949, 0.3932], ["O", 0.547, 0.5677, 0.6426], ["O", 0.9108, 0.0364, 0.4901], ["O", 0.9277, 0.2824, 0.5358], ["O", 0.1432, 0.6464, 0.0717], ["Hf", 0.5325, 0.6166, 0.2697], ["O", 0.5748, 0.4934, 0.3931], ["O", 0.7305, 0.4354, 0.7962], ["Mg", 0.4033, 0.9633, 0.7591], ["Hf", 0.2529, 0.9896, 0.9852], ["O", 0.7622, 0.1366, 0.2874], ["O", 0.1979, 0.7539, 0.2958], ["O", 0.6396, 0.9837, 0.5342], ["O", 0.4126, 0.0509, 0.612], ["Hf", 0.4515, 0.5322, 0.9768], ["Hf", 0.2527, 0.544, 0.4444], ["O", 0.6283, 0.881, 0.9978], ["Hf", 0.3919, 0.6629, 0.6672], ["Mg", 0.1574, 0.7843, 0.5444], ["O", 0.2338, 0.0397, 0.8024], ["O", 0.4207, 0.0176, 0.3606], ["O", 0.1159, 0.4782, 0.3241], ["O", 0.5557, 0.062, 0.7973], ["Mg", 0.032, 0.1427, 0.5506], ["O", 0.0172, 0.0655, 0.7125], ["Mg", 0.5112, 0.3523, 0.4661], ["O", 0.2504, 0.2358, 0.2391], ["Mg", 0.976, 0.7004, 0.0505], ["Hf", 0.9795, 0.4554, 0.4622], ["O", 0.3448, 0.3771, 0.4166], ["Mg", 0.7265, 0.1015, 0.8468], ["Mg", 0.908, 0.441, 0.1782], ["O", 0.6449, 0.7059, 0.3975], ["O", 0.2018, 0.9244, 0.4494], ["Mg", 0.121, 0.9062, 0.7541], ["O", 0.5013, 0.3857, 0.8888], ["Hf", 0.6822, 0.5766, 0.5191], ["Hf", 0.1065, 0.1739, 0.8174], ["O", 0.4784, 0.2958, 0.6316], ["Hf", 0.8384, 0.3406, 0.6833], ["O", 0.3659, 0.6947, 0.0098], ["Mg", 0.1284, 0.9138, 0.2894], ["O", 0.724, 0.4025, 0.5487], ["O", 0.4521, 0.7794, 0.2414], ["O", 0.496, 0.8042, 0.7316], ["O", 0.1004, 0.118, 0.9886], ["Mg", 0.6703, 0.3577, 0.9531], ["O", 0.557, 0.0457, 0.172], ["O", 0.7538, 0.6981, 0.6448], ["Mg", 0.2958, 0.3156, 0.6103], ["O", 0.4036, 0.9222, 0.9334], ["O", 0.8559, 0.6108, 0.4397], ["O", 0.5998, 0.2033, 0.4417], ["O", 0.3593, 0.1413, 0.0147], ["Mg", 0.7162, 0.1187, 0.1156], ["O", 0.2276, 0.3031, 0.7839], ["O", 0.8287, 0.0441, 0.986], ["Hf", 0.7933, 0.8661, 0.9465], ["O", 0.8815, 0.381, 0.3331], ["O", 0.3497, 0.5842, 0.8277], ["Mg", 0.5609, 0.4129, 0.7262], ["O", 0.946, 0.4988, 0.647], ["O", 0.242, 0.9676, 0.1606], ["O", 0.239, 0.7683, 0.7241], ["Mg", 0.5057, 0.7846, 0.9133], ["O", 0.6475, 0.1926, 0.9787], ["Mg", 0.7759, 0.2718, 0.4178], ["Mg", 0.3015, 0.0533, 0.4884], ["O", 0.0146, 0.0645, 0.2235]]}, "run_times": ["r²SCAN and HSE06 on the channel in our DFT code, 2 runs (3 to 12 atoms): 8 to 30 s each on 16 vCPUs (AMD EPYC, Intel Xeon).", "melt, quench and vibrations of the glass with PET-MAD, 6 runs (115 atoms): 2,476 to 5,601 s each on 4 vCPUs (AMD EPYC).", "r²SCAN relaxation of the glass in our DFT code, 6 runs (115 atoms): 113 to 581 s each on 16 vCPUs (AMD EPYC, Intel Xeon).", "levels of the glass in our DFT code, once with HSE06 and twice with dielectric-dependent PBE0, 6 runs (115 atoms): 352 to 670 s each on 16 vCPUs (AMD EPYC, Intel Xeon).", "melt and quench of the film with PET-MAD, 16 runs (141 atoms): 2,370 to 2,700 s each on 4 vCPUs (AMD EPYC).", "relaxation of the sheet on the film with PET-MAD and D3, 16 runs (177 atoms): 572 to 743 s each on 4 vCPUs (AMD EPYC).", "r²SCAN+rVV10 relaxation of the stack in our DFT code, 16 runs (177 atoms): 87 to 175 s each on 16 vCPUs (AMD EPYC, Intel Xeon)."]}